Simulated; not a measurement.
{"formula": "InSbS2", "space_group": "R-3m", "property": "surface energy and work function", "of": {"face": "(0 0 0 1)", "terminations": ["Sb, with S at 2.67 Å beneath it as cut", "S, with In at 1.47 Å beneath it as cut"]}, "method": {"name": "r²SCAN+rVV10 on a slab", "program": "dft", "known_error": "In our r²SCAN tests, work functions were 0.2 eV too low on average and up to 0.7 (37 faces of 16 crystals), and five elements' mean surface energies within 21% of measurement; compounds' are untested."}, "notes": ["The surface stress is rough: in our test on one face of a metal, it went from 0.8 to 1.9 N/m with the mesh and the thickness.", "The cut breaks 8.4 Sb–S (2.67 Å) bonds per nm², for the two new faces together.", "The slab's two sides differ, so its energy and stress are their means, and any pair of numbers is in the order of the terminations.", "The slab is bare and stoichiometric. A learned potential (PET-OMat) chose its cut and starting positions, from which r²SCAN+rVV10 relaxed it, with its middle held. A reconstruction may have been missed, and no other thickness was tried.", "The values leave out spin–orbit coupling."], "caution": "Some of these results are doubtful; see the notes after them.", "values": {"mean_surface_energy_J_per_m2": 0.62, "work_function_eV": [3.2, 6.88], "mean_tensile_surface_stress_averaged_over_directions_N_per_m": -0.2, "outer_atoms_move_out_from_slab_middle_A": [{"Sb": -0.15}, {"S": -0.2}]}, "structure": {"cell": {"a": 3.701, "c": 24.877}, "sites": [["In", "3a", 0, 0, 0], ["Sb", "3b", 0, 0, 0.5], ["S", "6c", 0, 0, 0.3926]], "relaxed_in": "r²SCAN+rVV10", "starting_structure": "a calculated one from the Alexandria database", "slab": {"atoms": 8, "thickness_A": 16.6, "surface_cell": {"a": 3.7, "b": 3.7, "gamma": 120.0}}}, "ground_state": {"method": "r²SCAN+rVV10", "program": "dft", "energy_above_hull_meV_per_atom": 107, "magnetic_order": "none"}, "notes_on_the_results": {"notes": ["Another cut of this face, which the learned potential puts about as low or lower, wasn't calculated to the end or failed a check."]}, "run_times": {"this_property": ["The learned potential PET-OMat, first guess at the structure, which DFT may not use (4 atoms): 10 s on 4 vCPUs (AMD EPYC).", "The learned potential PET-OMat, screening and relaxations of candidate slabs, 2 runs (at most 112 atoms): 42 s (1 face) and 3.1 min (12 faces) on 16 vCPUs (AMD EPYC).", "r²SCAN+rVV10 relaxation in a fixed cell, 2 runs (cell with vacuum): 9 s (8 atoms, 100 k-points, 5 steps) and 30 s (16 atoms, 60 k-points, 9 steps) on 16 vCPUs (AMD EPYC).", "r²SCAN+rVV10 single point, 2 runs: 19 s (8 atoms, 225 k-points, cell with vacuum) and 32 s (4 atoms, 1,800 k-points) on 4 vCPUs (AMD EPYC).", "r²SCAN+rVV10 single point, 2 runs: 19 s (16 atoms, 135 k-points, cell with vacuum) and 31 s (8 atoms, 1,080 k-points) on 16 vCPUs (AMD EPYC).", "Together these used 88 vCPU-minutes.", "These runs were for 2 cuts of its faces together."]}}